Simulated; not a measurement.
{"fragment": "CH3CHC(O)CHCHCHCH", "formula": "C7H8O", "face": "Rh(111)", "about": "Part of a network of reactions for the thermal atomic layer deposition of Rh on itself. The slab was cut from the crystal at rev-vdW-DF2's lattice (a = 3.811 Å), and is 6.6 Å thick, with its lowest 50% of atoms held. In rev-vdW-DF2's tests of this slab with Cl, CO and an adatom, a finer k-mesh than the energies' moved an energy of adsorption by up to 0.01 eV (0.6%), a wider cell (where the site was the same) by 0.04 eV (2.1%), and more held layers by 0.06 eV (3.0%), where the percentages are of those energies' mean size. The clean slab has no moment in rev-vdW-DF2, but r²SCAN+rVV10 has a magnetic state that is 3 meV an atom lower, which isn't used.", "method": "Plane-wave PAW DFT. rev-vdW-DF2 made the structures and vibrations, from starts that learned potentials proposed, and r²SCAN+rVV10, optB88-vdW and RPBE are single points on those structures. optB88-vdW is close kin to rev-vdW-DF2, so their agreement shows little, and RPBE has no dispersion, so it binds large fragments too weakly. A star marks what is adsorbed. Each fragment is alone in its cell on a clean face, where a film that grows is crowded and rough. Energies are electronic, with no zero-point energy unless they say so. The slab is Rh64, with its lowest 32 atoms held, in a cell of 1.01 nm² by 25 Å, with a dipole correction. Its k-mesh is 2×2 shifted for structures and 3×3 shifted for energies, which are extrapolated from a Gaussian smearing of 0.2 eV. Each energy had a search for lower electronic states. rev-vdW-DF2's also tested for a magnet, and the other methods have spin only where it found one. Free molecules and solids were relaxed in rev-vdW-DF2 too, in cells and meshes of their own, and each method has one cutoff for them and the slab. Atoms count as bonded within 1.22 times the sum of their covalent radii plus 0.1 Å, and hollows of different stacking aren't told apart. Wavenumbers are with the slab held still, so by the reduced mass the stretch of a bond to one of its atoms is too low, by up to about half where that atom is much the lighter.", "search": "The learned potential PET-MAD relaxed 112 starts, which were made by docking it at random sites. It then tried 96 changes to the lowest. Another learned potential relaxed 144 more starts. DFT relaxed 5 of the proposed structures.", "known_errors": ["Against 9 binding energies of H, O and small molecules on Ru, Rh and Ir, derived from measurements, the mean absolute error was 0.33 eV (29% of the mean size) in rev-vdW-DF2, 0.49 (43%) in r²SCAN+rVV10, 0.33 (29%) in optB88-vdW and 0.29 (25%) in RPBE. In rev-vdW-DF2, all of them were too strong. RPBE's error is mostly that of NH₃ and two alkanes, which it binds too weakly or not at all. In rev-vdW-DF2, 7 differences between them of over 0.2 eV (0.61 on average) were 25% off, and 100% had the right sign. So rev-vdW-DF2 missed our pass mark (0.2 eV and 25%, with differences under 50% off and 85% right in sign). Trends between faces are barely tested. No measured case had a halogen, a precursor or a large ligand, or was on Mo or a compound.", "A random 75 early fragments were searched again, about three times as hard and from another seed. In rev-vdW-DF2 that found a state over 0.1 eV lower (3% of a mean formation energy) in 6 of them, by at most 0.8 eV. The larger ones among them had had about 50 to 65 starts on PET-MAD, where later ones have 112."], "first_starts_that_became_something_else_on_PET-MAD": {"cyclo[C(O)CH(CH3)CHCHCHCH]*": 3, "cyclo[C(CHCH3)CHCHCHCHO]*": 2, "cyclo[CH(CHC(CHCH3)(O))CHCH]*": 1, "cyclo[CH(C(CHCH3)(O))CHCHCH]*": 1}, "formation_energy_eV": {"reaction": "7 CH4(g) + H2O(g) → CH3CHC(O)CHCHCHCH* + 11 H2(g)", "rev-vdW-DF2": 5.5, "r²SCAN+rVV10": 5.92, "optB88-vdW": 5.55, "RPBE": 8.67, "range": "3.17 eV, 49% of their mean size (0.42 eV without RPBE)", "signs": "agree"}, "in_rev-vdW-DF2": {"bonded": "C to 3 Rh; C to 1 Rh (×5); O to 1 Rh", "bonds_to_the_slab_Å": {"C1–Rh(s)": [2.01, 2.18, 2.44], "C3–Rh(s)": [2.15], "C5–Rh(s)": [2.27], "C7–Rh(s)": [2.12], "C9–Rh(s)": [2.41], "O10–Rh(s)": [2.08], "C11–Rh(s)": [2.17]}, "own_bonds_Å": {"C1–C3": 1.44, "C3–C5": 1.46, "C5–C7": 1.43, "C7–C9": 1.47, "C9–O10": 1.32, "C9–C11": 1.44, "C11–C13": 1.5}, "bader_charge_e": -0.66, "bader_charges_e": {"C1": -0.27, "C3": -0.06, "C5": -0.07, "C7": -0.08, "C9": 0.65, "O10": -1.04, "C11": -0.08, "C13": 0.03}, "work_function_eV": {"clean": 5.43, "with_it": 4.55}, "d_band_centre_of_the_bonded_atoms_when_clean_eV": -1.77, "largest_move_of_a_slab_atom_Å": 0.16, "wavenumbers_cm-1": "77 103 135 185 228 238 275 297 307 323 363 407 442 461 481 584 632 666 711 826 831 847 864 896 937 970 1014 1036 1071 1137 1153 1198 1237 1307 1343 1357 1371 1388 1419 1431 2786 2880 2932 2951 2970 3000 3007 3036", "poses_and_their_eV_above_it_on_the_structures_mesh": [["C to 3 Rh; C to 1 Rh (×5); O to 1 Rh", 0.0], ["C to 2 Rh; C to 1 Rh (×5); O to 1 Rh", 0.04], ["C to 2 Rh; C to 1 Rh (×4); O to 1 Rh", 0.1], ["C to 3 Rh; C to 1 Rh (×3); C to 2 Rh; H to 1 Rh; O to 1 Rh", 0.16], ["C to 3 Rh; C to 1 Rh (×4); O to 1 Rh", 0.2]], "structure_Å": "C1 0.00 0.00 1.60; H2 0.91 0.39 2.10; C3 -1.24 0.45 2.16; H4 -1.23 1.30 2.85; C5 -2.49 -0.30 2.09; H6 -3.40 0.27 2.34; C7 -2.61 -1.72 2.13; H8 -1.75 -2.33 2.45; C9 -3.94 -2.35 2.16; O10 -5.01 -1.57 2.11; C11 -4.05 -3.78 2.32; H12 -3.13 -4.27 2.65; C13 -5.31 -4.36 2.89; H14 -5.32 -4.26 3.99; H15 -5.39 -5.44 2.66; H16 -6.21 -3.85 2.51; Rh(s) 0.20 -1.32 0.10; Rh(s) -1.18 1.07 0.10; Rh(s) 1.55 1.04 0.02; Rh(s) -2.52 -1.31 0.06; Rh(s) -3.88 -3.69 0.16; Rh(s) -5.25 -1.30 0.07"}, "run_times": ["a search for a fragment's poses with the learned potential PET-MAD (80 atoms): 496 s on 16 vCPUs (AMD EPYC).", "relaxations with a learned potential, and not DFT (80 atoms): 19 s on one shared H100.", "rev-vdW-DF2 relaxation of a slab, 6 runs (64 to 80 atoms): 27 to 319 s each on 16 vCPUs (AMD EPYC, Intel Xeon).", "rev-vdW-DF2 single point on a slab, with a search for lower electronic states, 4 runs (64 to 80 atoms): 18 to 704 s each on 16 vCPUs (AMD EPYC, Intel Xeon).", "r²SCAN+rVV10 single point on a slab, with a search for lower electronic states, 2 runs (64 to 80 atoms): 101 to 178 s each on 16 vCPUs (AMD EPYC).", "optB88-vdW single point on a slab, with a search for lower electronic states, 2 runs (64 to 80 atoms): 40 to 70 s each on 16 vCPUs (AMD EPYC).", "RPBE single point on a slab, with a search for lower electronic states, 2 runs (64 to 80 atoms): 29 to 69 s each on 16 vCPUs (AMD EPYC, Intel Xeon).", "rev-vdW-DF2 force constants of an adsorbate by finite differences in the DFT code, 3 runs (80 atoms): 454 to 1,234 s each on 16 vCPUs (AMD EPYC, Intel Xeon)."]}